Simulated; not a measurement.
{"material": "VAu₂ on Ge(001)", "family": "metallic compounds on silicon and germanium", "design": {"semiconductor": "Ge", "face": "(001)", "contact": "VAu2"}, "name": "VAu₂ on Ge(001)", "semiconductor": "Ge", "semiconductor_face": "(001)", "contact": "VAu2", "contact_structure": "relaxed from COD 1510476", "contact_space_group": "Cmcm", "spin": "none, so any magnetic order is left out", "terminating_element": null, "segregated_element": null, "method": "Periodic cells of alternating semiconductor and contact, each with two interfaces and its own orientation of the contact, which takes the strain. The learned potential PET-MAD chose each cell's endings and arrangement. Our DFT code then relaxed all but the semiconductor's middle in r²SCAN (PAW, 480 eV). A barrier joins r²SCAN's Fermi level to the bulk's HSE06 band edges through the electrostatic potential in that middle, with spin–orbit coupling in the valence edge. It and the interface energy are means of the cell's two interfaces. The interface energy is against the bulk semiconductor and the strained contact, whose strain energy is the learned potential's, at the chemical potentials given, which are in the middle of any range that is left free, and against the pure element for any added atoms. That with no reservoir has each cell at the potentials that favour it least, of those that the two crystals allow. A relaxation has settled once its forces are under 0.12 eV/Å and the next step promises under 0.03 eV, or once they are under 0.35 eV/Å and two steps have gained under 0.03 eV.", "check_against_measurements": {"summary": "This method failed its comparison with measurements on such contacts. Against published barriers of 12 compound contacts on Si and Ge, half of them sputtered nitrides and most with one reading, it was 0.30 eV off (root mean square). The difference between two contacts was 0.36 eV off, which is worse than the 0.26 eV of predicting none, and had the right sign in only 7 of 18 pairs that differ by 0.2 eV or more. Three of the nitrides, including the worst miss, had an amorphous layer at the interface, which the calculation lacks, but it fails without them too. SiGe and interface energies are unchecked. So these values are this method's, and aren't known to be a real contact's.", "properties": {}}, "known_limit": "In the comparison with measurements, six of the seven contacts on Ge whose electron barriers were calculated under 0.35 eV measure 0.49 to 0.60 eV. So a low calculated electron barrier on Ge, or a high one for holes, is probably not a real contact's.", "notes": ["every interface is clean and at 0 K; the search lets the outer 3 to 4 Å of each crystal mix, which for a reactive metal can take up most or all of the contact, as that may be only 11 Å thick", "the search is short and can miss the lowest arrangement, and the barriers have no image lowering or band bending", "the k-mesh is shifted to leave out the zone's centre, so states at a band's very edge aren't sampled; a negative barrier means that the Fermi level lies in the band, and its size is rough", "VASP supplied the band edges' small steps from the k-mesh to the true extrema, and the spin–orbit shift"], "caution": "Some of these results are doubtful; see the notes after them.", "electron_barrier_eV": 0.66, "hole_barrier_eV": -0.01, "hse06_band_gap_eV": 0.65, "interface_energy_J_per_m2": 0.71, "interface_energy_with_no_reservoir_J_per_m2": 0.71, "values_are": "means over the cells", "cells_without_a_result": 0, "barrier_standard_error_eV": 0.07, "barrier_standard_error_is": "from the 0.14 eV by which such a contact's cells usually scatter", "chemical_potentials_against_the_elements_eV": {"Ge": 0.0, "V": 0.02, "Au": 0.02}, "cells": [{"contact_face": "(310)", "contact_strains_percent": [6.2, -3.3], "area_angstrom2": 80.5, "formula": "Au50Ge80V23", "electron_barrier_eV": 0.61, "hole_barrier_eV": 0.05, "interface_energy_J_per_m2": 0.84, "rough_electron_barriers_at_the_semiconductors_upper_and_lower_faces_from_the_field_in_its_middle_eV": [0.55, 0.66], "k_mesh": [4, 4, 1], "largest_force_eV_per_angstrom": 0.11, "relaxation_settled": true, "thickest_mixed_layer_angstrom": 0.5, "contact_atoms": 73, "contact_atoms_over_3.6_angstrom_from_the_semiconductors": 48, "structure_from_the_learned_potential": {"lattice_angstrom": [[4.013, 8.027, 0.0], [-8.027, 4.013, 0.0], [4.878, 2.322, 37.884]], "species": ["V", "V", "Au", "Au", "Au", "Au", "V", "V", "Au", "Au", "Au", "Au", "V", "Au", "Au", "V", "Au", "Au", "Au", "Au", "Au", "V", "Ge", "Ge", "Ge", "Au", "Ge", "Ge", "Ge", "Ge", "Ge", "Ge", "Ge", "Ge", "Ge", "Ge", "Ge", "Ge", "Ge", "Ge", "Ge", "Ge", "Ge", "Ge", "Ge", "Ge", "Ge", "Ge", "Ge", "Ge", "Ge", "Ge", "Ge", "Ge", "Ge", "Ge", "Ge", "Ge", "Ge", "Ge", "Ge", "Ge", "Ge", "Ge", "Ge", "Ge", "Ge", "Ge", "Ge", "Ge", "Ge", "Ge", "Ge", "Ge", "Ge", "Ge", "Ge", "Ge", "Ge", "Ge", "Ge", "Ge", "Ge", "Ge", "Ge", "Ge", "Ge", "Ge", "Ge", "Ge", "Ge", "Ge", "Ge", "Ge", "Ge", "Ge", "Ge", "Ge", "Ge", "Ge", "Ge", "Ge", "Ge", "V", "Au", "Au", "Au", "Au", "V", "V", "Au", "Au", "Au", "Au", "V", "Au", "Au", "V", "V", "Au", "Au", "Au", "Au", "V", "Au", "Au", "V", "Au", "Au", "Au", "Au", "V", "V", "V", "V", "Au", "Au", "Au", "Au", "Au", "Au", "Au", "Au", "V", "V", "V", "V", "Au", "Au", "Au", "Au", "Au", "Au"], "cartesian_positions_angstrom": [[-6.147, 5.851, -16.516], [-2.151, 3.831, -16.426], [-3.418, 11.406, -16.466], [0.632, 9.361, -16.458], [-3.451, 6.152, -15.828], [0.487, 4.178, -15.759], [-4.741, 3.658, -15.756], [-0.74, 1.688, -15.748], [-2.052, 9.01, -15.744], [1.842, 6.892, -15.594], [-5.434, 7.351, -14.184], [-6.711, 4.731, -14.114], [-4.21, 9.862, -14.09], [-2.723, 2.562, -14.042], [-1.183, 5.406, -13.881], [0.085, 7.938, -13.646], [-2.583, 7.704, -13.386], [-4.004, 4.872, -13.35], [-1.536, 10.371, -13.304], [2.685, 8.279, -13.288], [-0.013, 3.054, -13.131], [1.581, 5.751, -13.073], [-4.595, 8.433, -11.937], [-0.283, 6.601, -11.545], [0.119, 9.449, -11.503], [-3.873, 10.845, -11.419], [0.094, 1.442, -11.241], [-4.058, 6.107, -11.218], [1.917, 6.022, -10.185], [-1.909, 10.101, -10.053], [-1.968, 1.957, -10.014], [-2.03, 6.119, -9.876], [-6.028, 5.969, -9.798], [-1.976, 4.005, -8.587], [1.945, 4.08, -8.586], [1.998, 7.992, -8.578], [-2.032, 8.14, -8.514], [-5.905, 3.957, -8.46], [-4.061, 8.072, -7.131], [-3.992, 11.997, -7.142], [-0.008, 4.021, -7.112], [-0.002, 8.033, -7.112], [-3.93, 4.018, -7.065], [0.019, 10.028, -5.669], [-4.009, 6.054, -5.689], [-4.022, 10.039, -5.67], [0.0, 1.984, -5.708], [-0.01, 6.026, -5.682], [2.007, 6.02, -4.257], [-2.007, 2.007, -4.257], [-2.007, 6.02, -4.257], [-2.007, 10.033, -4.257], [-6.02, 6.02, -4.257], [2.007, 8.027, -2.838], [-2.007, 4.013, -2.838], [-2.007, 8.027, -2.838], [-6.02, 4.013, -2.838], [-6.02, 8.027, -2.838], [-4.013, 8.027, -1.419], [0.0, 0.0, -1.419], [0.0, 4.013, -1.419], [0.0, 8.027, -1.419], [-4.013, 4.013, -1.419], [-4.013, 10.033, 0.0], [0.0, 2.007, 0.0], [0.0, 6.02, 0.0], [0.0, 10.033, 0.0], [-4.013, 6.02, 0.0], [-2.007, 6.02, 1.419], [-2.007, 10.033, 1.419], [-6.02, 6.02, 1.419], [2.007, 6.02, 1.419], [-2.007, 2.007, 1.419], [-2.007, 8.027, 2.838], [-6.02, 4.013, 2.838], [-6.02, 8.027, 2.838], [2.007, 8.027, 2.838], [-2.007, 4.013, 2.838], [0.0, 4.013, 4.257], [0.0, 8.027, 4.257], [-4.013, 4.013, 4.257], [-4.013, 8.027, 4.257], [0.0, 0.0, 4.257], [-0.07, 6.025, 5.671], [0.036, 10.028, 5.667], [-4.04, 6.04, 5.726], [-3.953, 10.012, 5.678], [-0.019, 2.01, 5.688], [1.99, 5.941, 6.97], [-2.013, 2.019, 7.138], [-6.078, 6.032, 7.149], [-1.914, 9.994, 7.13], [-2.041, 6.108, 7.202], [2.054, 7.911, 8.379], [-6.051, 3.983, 8.505], [-2.067, 4.052, 8.55], [1.953, 4.05, 8.554], [-1.897, 8.114, 8.775], [-4.047, 11.407, 9.78], [-4.088, 4.271, 9.93], [-0.099, 4.525, 9.967], [-4.082, 8.584, 10.01], [0.428, 7.328, 10.11], [-1.526, 8.174, 11.481], [-3.96, 2.519, 11.589], [-2.702, 5.716, 11.55], [1.509, 3.536, 11.722], [0.008, 0.928, 11.742], [2.905, 6.134, 11.797], [-0.023, 5.922, 12.098], [-1.316, 3.276, 12.38], [1.337, 8.302, 12.425], [-2.602, 10.461, 12.43], [-5.286, 5.11, 12.428], [-3.923, 8.027, 12.464], [-1.872, 6.938, 13.934], [2.048, 4.937, 14.046], [-3.3, 4.107, 14.086], [0.747, 2.152, 14.109], [-0.54, 9.625, 14.18], [3.47, 7.62, 14.181], [-0.646, 4.469, 14.806], [-4.628, 6.458, 14.828], [-1.878, 1.98, 14.778], [0.71, 7.172, 14.938], [-3.296, 9.166, 14.933], [-5.883, 3.988, 14.866], [0.114, 0.954, 16.473], [-3.892, 2.949, 16.479], [1.473, 3.653, 16.54], [-2.533, 5.67, 16.508], [2.716, 6.154, 16.57], [-1.292, 8.155, 16.55], [0.118, 5.961, 17.267], [-3.891, 7.975, 17.271], [1.381, 8.487, 17.269], [-2.635, 10.495, 17.27], [-1.264, 3.196, 17.328], [-5.279, 5.204, 17.361], [2.129, 4.925, 18.913], [-1.917, 6.943, 18.892], [3.487, 7.687, 18.984], [-0.526, 9.686, 18.976], [0.724, 2.153, 19.011], [-3.294, 4.167, 18.982], [-1.867, 1.979, 19.696], [-5.9, 3.989, 19.724], [-0.618, 4.496, 19.663], [-4.647, 6.471, 19.732], [0.735, 7.175, 19.738], [-3.268, 9.226, 19.766], [0.1, 0.947, 21.376], [-3.87, 2.971, 21.32]]}, "structure_relaxed_in_r2scan": {"lattice_angstrom": [[4.013, 8.027, 0.0], [-8.027, 4.013, 0.0], [4.847, 2.208, 37.712]], "species": ["V", "V", "Au", "Au", "Au", "Au", "V", "V", "Au", "Au", "Au", "Au", "V", "Au", "Au", "V", "Au", "Au", "Au", "Au", "Au", "V", "Ge", "Ge", "Ge", "Au", "Ge", "Ge", "Ge", "Ge", "Ge", "Ge", "Ge", "Ge", "Ge", "Ge", "Ge", "Ge", "Ge", "Ge", "Ge", "Ge", "Ge", "Ge", "Ge", "Ge", "Ge", "Ge", "Ge", "Ge", "Ge", "Ge", "Ge", "Ge", "Ge", "Ge", "Ge", "Ge", "Ge", "Ge", "Ge", "Ge", "Ge", "Ge", "Ge", "Ge", "Ge", "Ge", "Ge", "Ge", "Ge", "Ge", "Ge", "Ge", "Ge", "Ge", "Ge", "Ge", "Ge", "Ge", "Ge", "Ge", "Ge", "Ge", "Ge", "Ge", "Ge", "Ge", "Ge", "Ge", "Ge", "Ge", "Ge", "Ge", "Ge", "Ge", "Ge", "Ge", "Ge", "Ge", "Ge", "Ge", "Ge", "V", "Au", "Au", "Au", "Au", "V", "V", "Au", "Au", "Au", "Au", "V", "Au", "Au", "V", "V", "Au", "Au", "Au", "Au", "V", "Au", "Au", "V", "Au", "Au", "Au", "Au", "V", "V", "V", "V", "Au", "Au", "Au", "Au", "Au", "Au", "Au", "Au", "V", "V", "V", "V", "Au", "Au", "Au", "Au", "Au", "Au"], "cartesian_positions_angstrom": [[-6.144, 5.935, -16.457], [-2.147, 3.877, -16.316], [-3.416, 11.436, -16.408], [0.64, 9.381, -16.391], [-3.452, 6.201, -15.76], [0.518, 4.242, -15.723], [-4.742, 3.646, -15.708], [-0.725, 1.73, -15.657], [-2.067, 9.03, -15.734], [1.847, 6.904, -15.51], [-5.457, 7.361, -14.128], [-6.703, 4.732, -14.075], [-4.179, 9.852, -14.08], [-2.74, 2.568, -13.966], [-1.187, 5.384, -13.883], [0.12, 7.942, -13.628], [-2.536, 7.707, -13.375], [-4.031, 4.893, -13.318], [-1.549, 10.358, -13.305], [2.688, 8.294, -13.225], [-0.038, 3.034, -13.122], [1.611, 5.784, -12.947], [-4.555, 8.414, -11.918], [-0.354, 6.573, -11.596], [0.132, 9.463, -11.516], [-3.84, 10.824, -11.444], [0.072, 1.423, -11.211], [-4.067, 6.08, -11.164], [1.899, 5.986, -10.196], [-1.906, 10.093, -10.038], [-1.989, 1.952, -9.985], [-2.026, 6.106, -9.845], [-6.043, 5.952, -9.775], [-1.98, 3.996, -8.556], [1.949, 4.062, -8.575], [1.974, 7.959, -8.581], [-2.028, 8.133, -8.507], [-5.93, 3.938, -8.437], [-4.056, 8.059, -7.126], [-4.018, 11.979, -7.136], [-0.006, 4.01, -7.098], [-0.006, 8.029, -7.105], [-3.945, 4.02, -7.053], [0.021, 10.026, -5.668], [-4.008, 6.049, -5.682], [-4.025, 10.026, -5.666], [-0.001, 1.975, -5.705], [-0.013, 6.022, -5.68], [2.007, 6.02, -4.257], [-2.007, 2.007, -4.257], [-2.007, 6.02, -4.257], [-2.007, 10.033, -4.257], [-6.02, 6.02, -4.257], [2.007, 8.027, -2.838], [-2.007, 4.013, -2.838], [-2.007, 8.027, -2.838], [-6.02, 4.013, -2.838], [-6.02, 8.027, -2.838], [-4.013, 8.027, -1.419], [0.0, 0.0, -1.419], [0.0, 4.013, -1.419], [0.0, 8.027, -1.419], [-4.013, 4.013, -1.419], [-4.013, 10.033, 0.0], [0.0, 2.007, 0.0], [0.0, 6.02, 0.0], [0.0, 10.033, 0.0], [-4.013, 6.02, 0.0], [-2.007, 6.02, 1.419], [-2.007, 10.033, 1.419], [-6.02, 6.02, 1.419], [2.007, 6.02, 1.419], [-2.007, 2.007, 1.419], [-2.007, 8.027, 2.838], [-6.02, 4.013, 2.838], [-6.02, 8.027, 2.838], [2.007, 8.027, 2.838], [-2.007, 4.013, 2.838], [0.0, 4.013, 4.257], [0.0, 8.027, 4.257], [-4.013, 4.013, 4.257], [-4.013, 8.027, 4.257], [0.0, 0.0, 4.257], [-0.052, 6.025, 5.665], [0.025, 10.032, 5.661], [-4.027, 6.035, 5.713], [-3.965, 10.019, 5.685], [-0.009, 2.013, 5.681], [1.99, 5.962, 6.998], [-2.009, 2.027, 7.113], [-6.059, 6.042, 7.134], [-1.922, 10.028, 7.128], [-2.022, 6.115, 7.171], [2.032, 7.943, 8.403], [-6.04, 4.013, 8.523], [-2.02, 4.065, 8.527], [1.965, 4.051, 8.569], [-1.891, 8.118, 8.728], [-4.053, 11.446, 9.786], [-4.041, 4.262, 9.926], [-0.09, 4.531, 10.021], [-4.052, 8.646, 10.026], [0.437, 7.4, 10.19], [-1.66, 8.21, 11.368], [-3.995, 2.516, 11.584], [-2.68, 5.735, 11.533], [1.527, 3.55, 11.771], [0.074, 0.959, 11.77], [2.909, 6.208, 11.806], [0.019, 5.932, 12.11], [-1.329, 3.286, 12.364], [1.369, 8.374, 12.468], [-2.593, 10.499, 12.492], [-5.25, 5.106, 12.44], [-3.926, 8.057, 12.474], [-1.838, 6.993, 13.866], [2.086, 4.961, 14.078], [-3.26, 4.119, 14.085], [0.796, 2.174, 14.108], [-0.534, 9.63, 14.179], [3.479, 7.628, 14.17], [-0.619, 4.484, 14.78], [-4.604, 6.468, 14.814], [-1.879, 1.982, 14.729], [0.712, 7.159, 14.914], [-3.294, 9.132, 14.933], [-5.89, 3.973, 14.864], [0.114, 0.95, 16.455], [-3.88, 2.95, 16.452], [1.47, 3.623, 16.506], [-2.526, 5.659, 16.44], [2.732, 6.165, 16.55], [-1.28, 8.164, 16.515], [0.11, 5.909, 17.215], [-3.916, 7.922, 17.233], [1.387, 8.48, 17.226], [-2.631, 10.486, 17.241], [-1.269, 3.178, 17.261], [-5.284, 5.17, 17.305], [2.119, 4.896, 18.866], [-1.919, 6.919, 18.823], [3.466, 7.631, 18.908], [-0.545, 9.631, 18.88], [0.728, 2.131, 18.949], [-3.283, 4.155, 18.905], [-1.888, 1.907, 19.587], [-5.928, 3.918, 19.626], [-0.617, 4.471, 19.583], [-4.651, 6.429, 19.671], [0.716, 7.123, 19.656], [-3.304, 9.153, 19.682], [0.082, 0.889, 21.286], [-3.896, 2.912, 21.21]]}}, {"contact_face": "(010)", "contact_strains_percent": [6.7, -3.3], "area_angstrom2": 80.5, "formula": "Au47Ge85V21", "electron_barrier_eV": 0.65, "hole_barrier_eV": 0.0, "interface_energy_J_per_m2": 0.8, "k_mesh": [4, 4, 1], "largest_force_eV_per_angstrom": 0.049, "relaxation_settled": true, "thickest_mixed_layer_angstrom": 0.0, "contact_atoms": 68, "contact_atoms_over_3.6_angstrom_from_the_semiconductors": 48, "structure_from_the_learned_potential": {"lattice_angstrom": [[4.013, 8.027, 0.0], [-8.027, 4.013, 0.0], [-1.817, 0.827, 38.64]], "species": ["Au", "Au", "Au", "Au", "Au", "V", "Au", "Au", "Au", "V", "Au", "V", "V", "V", "Au", "Au", "Au", "Au", "Au", "Au", "Ge", "Ge", "Ge", "Ge", "Ge", "Ge", "Ge", "Ge", "Ge", "Ge", "Ge", "Ge", "Ge", "Ge", "Ge", "Ge", "Ge", "Ge", "Ge", "Ge", "Ge", "Ge", "Ge", "Ge", "Ge", "Ge", "Ge", "Ge", "Ge", "Ge", "Ge", "Ge", "Ge", "Ge", "Ge", "Ge", "Ge", "Ge", "Ge", "Ge", "Ge", "Ge", "Ge", "Ge", "Ge", "Ge", "Ge", "Ge", "Ge", "Ge", "Ge", "Ge", "Ge", "Ge", "Ge", "Ge", "Ge", "Ge", "Ge", "Ge", "Ge", "Ge", "Ge", "Ge", "Ge", "Ge", "Ge", "Ge", "Ge", "Ge", "Ge", "Ge", "Ge", "Ge", "Ge", "Ge", "Ge", "Ge", "Ge", "Ge", "Ge", "Ge", "Ge", "Ge", "Ge", "Au", "Au", "Au", "Au", "Au", "Au", "Au", "V", "V", "Au", "V", "Au", "V", "Au", "Au", "Au", "Au", "Au", "Au", "Au", "V", "V", "V", "V", "Au", "Au", "Au", "Au", "Au", "Au", "Au", "Au", "V", "V", "V", "V", "Au", "Au", "Au", "Au", "Au", "Au", "Au", "Au", "V", "V", "V", "V"], "cartesian_positions_angstrom": [[-1.694, 7.674, -14.64], [-4.475, 2.353, -14.476], [2.254, 5.935, -14.435], [-0.35, 0.377, -14.417], [-4.4, 7.477, -14.015], [-3.092, 9.992, -13.976], [-0.552, 5.293, -13.813], [-5.692, 4.994, -13.909], [-1.772, 2.74, -13.748], [0.924, 8.142, -13.725], [1.528, 4.26, -12.238], [-2.072, 8.692, -12.304], [-2.021, 10.995, -12.24], [2.289, 7.955, -12.159], [-3.538, 4.363, -12.165], [0.256, 1.789, -11.843], [-0.068, 6.794, -11.502], [0.268, 9.672, -11.45], [-4.262, 9.845, -11.372], [-4.042, 6.928, -11.301], [-2.002, 6.065, -10.114], [-1.658, 1.916, -10.064], [-6.048, 6.04, -10.031], [1.793, 6.076, -9.895], [-1.94, 9.968, -9.91], [-1.951, 4.0, -8.694], [-6.012, 4.02, -8.569], [1.897, 4.011, -8.525], [2.066, 8.059, -8.477], [-2.017, 7.961, -8.487], [-3.961, 3.996, -7.202], [-4.068, 8.036, -7.125], [0.017, 8.063, -7.092], [-0.064, 4.031, -7.091], [-3.968, 12.011, -7.072], [0.003, 10.064, -5.688], [-4.011, 6.004, -5.72], [-4.011, 10.011, -5.665], [-0.002, 2.009, -5.682], [-0.004, 6.043, -5.678], [2.007, 6.02, -4.257], [-2.007, 2.007, -4.257], [-2.007, 6.02, -4.257], [-2.007, 10.033, -4.257], [-6.02, 6.02, -4.257], [2.007, 8.027, -2.838], [-2.007, 4.013, -2.838], [-2.007, 8.027, -2.838], [-6.02, 4.013, -2.838], [-6.02, 8.027, -2.838], [-4.013, 8.027, -1.419], [0.0, 0.0, -1.419], [0.0, 4.013, -1.419], [0.0, 8.027, -1.419], [-4.013, 4.013, -1.419], [-4.013, 10.033, 0.0], [0.0, 2.007, 0.0], [0.0, 6.02, 0.0], [0.0, 10.033, 0.0], [-4.013, 6.02, 0.0], [-2.007, 6.02, 1.419], [-2.007, 10.033, 1.419], [-6.02, 6.02, 1.419], [2.007, 6.02, 1.419], [-2.007, 2.007, 1.419], [-2.007, 8.027, 2.838], [-6.02, 4.013, 2.838], [-6.02, 8.027, 2.838], [2.007, 8.027, 2.838], [-2.007, 4.013, 2.838], [0.0, 4.013, 4.257], [0.0, 8.027, 4.257], [-4.013, 4.013, 4.257], [-4.013, 8.027, 4.257], [0.0, 0.0, 4.257], [0.01, 6.019, 5.685], [-0.012, 10.032, 5.701], [-4.01, 6.019, 5.68], [-4.0, 10.027, 5.677], [-0.03, 2.013, 5.679], [-6.041, 6.024, 7.072], [2.03, 6.013, 7.101], [-2.0, 6.02, 7.109], [-2.022, 10.007, 7.14], [-2.022, 2.011, 7.142], [-6.101, 4.033, 8.498], [-5.981, 8.013, 8.514], [2.005, 8.002, 8.548], [-2.017, 4.04, 8.56], [-1.999, 7.988, 8.592], [-4.115, 4.075, 9.896], [0.058, 4.019, 9.935], [-0.03, 0.019, 10.01], [0.034, 7.971, 10.016], [-4.022, 7.951, 10.02], [-3.985, 2.06, 11.255], [-3.944, 9.991, 11.384], [0.013, 2.069, 11.415], [0.064, 5.951, 11.493], [-4.122, 5.951, 11.513], [-2.055, 2.735, 12.629], [-1.888, 9.757, 12.744], [-2.064, 5.31, 12.767], [2.145, 6.008, 12.953], [-6.176, 5.898, 13.06], [-6.318, 3.602, 14.345], [0.144, 6.852, 14.417], [-3.911, 8.876, 14.528], [1.545, 3.955, 14.625], [-2.625, 1.326, 14.578], [-2.46, 6.38, 14.986], [-3.571, 3.858, 15.077], [-1.341, 9.16, 15.155], [2.723, 7.171, 15.205], [0.146, 1.652, 15.135], [-2.806, 9.931, 16.695], [-0.201, 5.198, 16.735], [1.156, 7.771, 16.766], [-4.377, 7.193, 16.803], [-5.579, 4.634, 16.87], [-1.612, 2.758, 16.884], [2.508, 5.588, 17.399], [-1.558, 7.597, 17.441], [-4.255, 2.109, 17.447], [3.752, 8.178, 17.508], [-2.941, 5.006, 17.569], [1.03, 2.915, 17.535], [-4.852, 5.898, 19.121], [-0.816, 3.951, 19.108], [-3.496, 8.673, 19.235], [0.491, 6.627, 19.284], [-6.225, 3.188, 19.264], [-2.247, 1.174, 19.257], [-2.216, 6.186, 19.892], [1.787, 4.178, 19.832], [-3.478, 3.636, 19.877], [0.492, 1.644, 19.878], [-0.853, 8.94, 20.027], [3.153, 6.938, 19.994], [-2.865, 9.942, 21.554], [1.144, 7.938, 21.579], [-5.524, 4.609, 21.659], [-1.511, 2.622, 21.704], [-4.222, 7.156, 21.597], [-0.251, 5.174, 21.74], [-4.244, 2.189, 22.355], [-0.224, 0.189, 22.305], [-1.486, 7.636, 22.305], [2.476, 5.613, 22.208], [-2.894, 4.866, 22.498], [1.186, 2.914, 22.348], [-4.926, 5.929, 23.902], [-0.969, 3.931, 24.046]]}, "structure_relaxed_in_r2scan": {"lattice_angstrom": [[4.013, 8.027, 0.0], [-8.027, 4.013, 0.0], [-1.895, 1.004, 38.337]], "species": ["Au", "Au", "Au", "Au", "Au", "V", "Au", "Au", "Au", "V", "Au", "V", "V", "V", "Au", "Au", "Au", "Au", "Au", "Au", "Ge", "Ge", "Ge", "Ge", "Ge", "Ge", "Ge", "Ge", "Ge", "Ge", "Ge", "Ge", "Ge", "Ge", "Ge", "Ge", "Ge", "Ge", "Ge", "Ge", "Ge", "Ge", "Ge", "Ge", "Ge", "Ge", "Ge", "Ge", "Ge", "Ge", "Ge", "Ge", "Ge", "Ge", "Ge", "Ge", "Ge", "Ge", "Ge", "Ge", "Ge", "Ge", "Ge", "Ge", "Ge", "Ge", "Ge", "Ge", "Ge", "Ge", "Ge", "Ge", "Ge", "Ge", "Ge", "Ge", "Ge", "Ge", "Ge", "Ge", "Ge", "Ge", "Ge", "Ge", "Ge", "Ge", "Ge", "Ge", "Ge", "Ge", "Ge", "Ge", "Ge", "Ge", "Ge", "Ge", "Ge", "Ge", "Ge", "Ge", "Ge", "Ge", "Ge", "Ge", "Ge", "Au", "Au", "Au", "Au", "Au", "Au", "Au", "V", "V", "Au", "V", "Au", "V", "Au", "Au", "Au", "Au", "Au", "Au", "Au", "V", "V", "V", "V", "Au", "Au", "Au", "Au", "Au", "Au", "Au", "Au", "V", "V", "V", "V", "Au", "Au", "Au", "Au", "Au", "Au", "Au", "Au", "V", "V", "V", "V"], "cartesian_positions_angstrom": [[-1.725, 7.634, -14.491], [-4.541, 2.31, -14.261], [2.21, 5.902, -14.152], [-0.419, 0.33, -14.193], [-4.492, 7.483, -13.97], [-3.139, 9.982, -13.92], [-0.605, 5.257, -13.755], [-5.768, 4.964, -13.981], [-1.863, 2.738, -13.656], [0.881, 8.134, -13.714], [1.424, 4.182, -12.053], [-2.114, 8.786, -12.212], [-2.193, 11.108, -12.113], [2.225, 7.988, -11.915], [-3.702, 4.39, -12.034], [0.281, 1.653, -11.747], [-0.119, 6.793, -11.512], [0.234, 9.725, -11.442], [-4.357, 9.813, -11.352], [-4.03, 6.963, -11.26], [-2.006, 6.042, -10.074], [-1.681, 1.91, -10.032], [-6.03, 6.076, -9.967], [1.711, 6.072, -9.842], [-1.958, 9.979, -9.867], [-1.967, 3.993, -8.667], [-6.01, 4.029, -8.539], [1.906, 4.026, -8.463], [2.056, 8.054, -8.454], [-2.026, 7.953, -8.476], [-3.967, 3.998, -7.168], [-4.054, 8.043, -7.092], [0.002, 8.059, -7.078], [-0.078, 4.018, -7.064], [-3.971, 12.018, -7.064], [-0.002, 10.06, -5.677], [-4.007, 6.006, -5.706], [-4.008, 10.022, -5.655], [-0.005, 2.001, -5.67], [-0.001, 6.038, -5.671], [2.007, 6.02, -4.257], [-2.007, 2.007, -4.257], [-2.007, 6.02, -4.257], [-2.007, 10.033, -4.257], [-6.02, 6.02, -4.257], [2.007, 8.027, -2.838], [-2.007, 4.013, -2.838], [-2.007, 8.027, -2.838], [-6.02, 4.013, -2.838], [-6.02, 8.027, -2.838], [-4.013, 8.027, -1.419], [0.0, 0.0, -1.419], [0.0, 4.013, -1.419], [0.0, 8.027, -1.419], [-4.013, 4.013, -1.419], [-4.013, 10.033, 0.0], [0.0, 2.007, 0.0], [0.0, 6.02, 0.0], [0.0, 10.033, 0.0], [-4.013, 6.02, 0.0], [-2.007, 6.02, 1.419], [-2.007, 10.033, 1.419], [-6.02, 6.02, 1.419], [2.007, 6.02, 1.419], [-2.007, 2.007, 1.419], [-2.007, 8.027, 2.838], [-6.02, 4.013, 2.838], [-6.02, 8.027, 2.838], [2.007, 8.027, 2.838], [-2.007, 4.013, 2.838], [0.0, 4.013, 4.257], [0.0, 8.027, 4.257], [-4.013, 4.013, 4.257], [-4.013, 8.027, 4.257], [0.0, 0.0, 4.257], [-0.007, 6.02, 5.68], [-0.022, 10.032, 5.691], [-4.022, 6.02, 5.67], [-4.012, 10.027, 5.669], [-0.042, 2.013, 5.672], [-6.054, 6.029, 7.053], [2.014, 6.019, 7.08], [-2.022, 6.021, 7.098], [-2.034, 10.005, 7.122], [-2.042, 2.012, 7.128], [-6.115, 4.035, 8.464], [-5.999, 8.02, 8.477], [1.978, 8.002, 8.524], [-2.046, 4.039, 8.544], [-2.018, 7.991, 8.572], [-4.151, 4.06, 9.873], [0.035, 4.031, 9.881], [-0.05, 0.038, 9.958], [0.008, 7.959, 9.993], [-4.051, 7.981, 9.98], [-4.007, 2.041, 11.232], [-3.999, 10.035, 11.348], [-0.014, 2.088, 11.348], [0.047, 5.929, 11.465], [-4.115, 5.972, 11.458], [-2.07, 2.714, 12.584], [-1.953, 9.77, 12.705], [-2.077, 5.284, 12.696], [2.116, 5.898, 12.937], [-6.177, 5.927, 12.954], [-6.303, 3.647, 14.304], [0.22, 6.979, 14.439], [-3.762, 8.912, 14.588], [1.691, 3.959, 14.582], [-2.482, 1.385, 14.635], [-2.376, 6.354, 14.914], [-3.531, 3.862, 14.973], [-1.193, 9.357, 15.098], [2.829, 7.233, 15.083], [0.246, 1.713, 15.049], [-2.57, 9.972, 16.738], [-0.002, 5.247, 16.723], [1.327, 7.776, 16.804], [-4.277, 7.162, 16.811], [-5.433, 4.597, 16.865], [-1.461, 2.858, 16.872], [2.76, 5.619, 17.245], [-1.38, 7.588, 17.256], [-4.009, 2.072, 17.4], [3.955, 8.197, 17.358], [-2.845, 5.064, 17.433], [1.106, 2.929, 17.376], [-4.476, 5.727, 19.099], [-0.419, 3.855, 19.107], [-3.129, 8.607, 19.223], [0.834, 6.494, 19.285], [-5.869, 3.115, 19.288], [-1.916, 1.051, 19.274], [-1.898, 6.108, 19.717], [2.167, 4.068, 19.583], [-3.132, 3.549, 19.723], [0.814, 1.567, 19.702], [-0.449, 8.774, 19.848], [3.573, 6.808, 19.772], [-2.9, 10.074, 21.517], [1.061, 7.984, 21.56], [-5.423, 4.593, 21.686], [-1.278, 2.665, 21.638], [-4.016, 7.065, 21.473], [-0.128, 5.228, 21.76], [-4.183, 2.23, 22.154], [-0.273, 0.206, 22.057], [-1.481, 7.744, 22.13], [2.539, 5.643, 21.934], [-2.733, 4.775, 22.302], [1.443, 2.971, 22.085], [-5.083, 6.242, 23.777], [-1.196, 4.085, 23.953]]}}, {"contact_face": "(001)", "contact_strains_percent": [-1.4, -4.5], "area_angstrom2": 96.6, "formula": "Au59Ge96V26", "electron_barrier_eV": 0.7, "hole_barrier_eV": -0.05, "interface_energy_J_per_m2": 0.6, "rough_electron_barriers_at_the_semiconductors_upper_and_lower_faces_from_the_field_in_its_middle_eV": [0.76, 0.64], "k_mesh": [4, 2, 1], "largest_force_eV_per_angstrom": 0.101, "relaxation_settled": true, "thickest_mixed_layer_angstrom": 0.0, "contact_atoms": 85, "contact_atoms_over_3.6_angstrom_from_the_semiconductors": 60, "structure_from_the_learned_potential": {"lattice_angstrom": [[-8.027, 0.0, 0.0], [-4.013, -12.04, 0.0], [-1.293, -4.639, 37.578]], "species": ["V", "V", "V", "V", "V", "Au", "Au", "Au", "Au", "Au", "Au", "Au", "Au", "Au", "Au", "Au", "Au", "Au", "Au", "V", "Au", "Au", "Au", "Au", "Au", "Ge", "Ge", "Ge", "Ge", "Ge", "Ge", "Ge", "Ge", "Ge", "Ge", "Ge", "Ge", "Ge", "Ge", "Ge", "Ge", "Ge", "Ge", "Ge", "Ge", "Ge", "Ge", "Ge", "Ge", "Ge", "Ge", "Ge", "Ge", "Ge", "Ge", "Ge", "Ge", "Ge", "Ge", "Ge", "Ge", "Ge", "Ge", "Ge", "Ge", "Ge", "Ge", "Ge", "Ge", "Ge", "Ge", "Ge", "Ge", "Ge", "Ge", "Ge", "Ge", "Ge", "Ge", "Ge", "Ge", "Ge", "Ge", "Ge", "Ge", "Ge", "Ge", "Ge", "Ge", "Ge", "Ge", "Ge", "Ge", "Ge", "Ge", "Ge", "Ge", "Ge", "Ge", "Ge", "Ge", "Ge", "Ge", "Ge", "Ge", "Ge", "Ge", "Ge", "Ge", "Ge", "Ge", "Ge", "Ge", "Ge", "Ge", "Ge", "Ge", "Ge", "Ge", "Ge", "Ge", "Au", "Au", "Au", "Au", "Au", "Au", "Au", "Au", "V", "Au", "Au", "V", "V", "V", "V", "Au", "Au", "Au", "Au", "Au", "Au", "Au", "Au", "Au", "Au", "V", "V", "V", "V", "V", "V", "V", "V", "V", "V", "Au", "Au", "Au", "Au", "Au", "Au", "Au", "Au", "Au", "Au", "Au", "Au", "Au", "Au", "Au", "Au", "Au", "Au", "Au", "Au", "V", "V", "V", "V", "V"], "cartesian_positions_angstrom": [[-4.888, -5.065, -15.811], [-0.929, -2.676, -15.814], [-5.031, -0.264, -15.7], [-8.946, -7.514, -15.713], [-4.911, -9.931, -15.923], [-3.556, -7.576, -15.555], [-7.606, -5.164, -15.496], [-2.341, -0.274, -15.536], [-7.636, -0.336, -15.535], [-6.26, -7.618, -15.428], [-7.735, -9.951, -15.273], [-3.629, -2.709, -15.387], [-2.276, -5.132, -15.149], [-6.342, -2.744, -15.122], [-10.434, -10.0, -14.73], [-5.731, -10.516, -13.354], [-5.866, -5.69, -13.338], [-1.821, -1.811, -13.326], [-10.003, -7.365, -13.166], [-4.541, -8.111, -13.194], [-8.335, -12.024, -12.994], [-3.709, -4.034, -12.868], [-8.074, -3.906, -12.955], [-7.337, -8.132, -12.805], [-11.338, -11.893, -12.768], [-3.994, -1.972, -11.456], [-4.013, -6.27, -11.518], [-8.069, -6.005, -11.529], [-7.977, -10.088, -11.369], [-3.999, -9.752, -11.402], [-7.973, -1.883, -11.426], [-5.975, -2.036, -9.978], [-10.019, -10.001, -9.978], [-6.039, -6.067, -10.011], [-2.028, -6.023, -10.014], [-1.984, -1.924, -9.977], [-5.975, -10.062, -9.907], [-6.01, 0.002, -8.57], [-6.013, -4.051, -8.571], [-2.006, -3.989, -8.6], [-10.029, -8.003, -8.536], [-6.038, -8.031, -8.521], [-1.978, 0.006, -8.474], [-8.03, -4.014, -7.141], [-4.004, -4.011, -7.138], [-8.03, -12.036, -7.106], [-7.992, -0.004, -7.089], [-4.018, -8.016, -7.11], [-8.034, -8.019, -7.093], [-8.03, -6.008, -5.684], [-8.021, -2.019, -5.686], [-4.009, -6.008, -5.688], [-4.016, -2.01, -5.69], [-8.032, -10.03, -5.677], [-4.007, -10.023, -5.681], [-6.02, -10.033, -4.257], [-6.02, -6.02, -4.257], [-10.033, -10.033, -4.257], [-2.007, -6.02, -4.257], [-2.007, -2.007, -4.257], [-6.02, -2.007, -4.257], [-6.02, -8.027, -2.838], [-6.02, -4.013, -2.838], [-10.033, -8.027, -2.838], [-2.007, -4.013, -2.838], [-2.007, 0.0, -2.838], [-6.02, 0.0, -2.838], [-4.013, -12.04, -1.419], [-4.013, -8.027, -1.419], [-8.027, -12.04, -1.419], [-8.027, -8.027, -1.419], [-8.027, -4.013, -1.419], [-4.013, -4.013, -1.419], [-4.013, -10.033, 0.0], [-4.013, -6.02, 0.0], [-8.027, -10.033, 0.0], [-8.027, -6.02, 0.0], [-8.027, -2.007, 0.0], [-4.013, -2.007, 0.0], [-6.02, -2.007, 1.419], [-10.033, -10.033, 1.419], [-2.007, -2.007, 1.419], [-6.02, -10.033, 1.419], [-6.02, -6.02, 1.419], [-2.007, -6.02, 1.419], [-6.02, 0.0, 2.838], [-10.033, -8.027, 2.838], [-2.007, 0.0, 2.838], [-6.02, -8.027, 2.838], [-6.02, -4.013, 2.838], [-2.007, -4.013, 2.838], [-4.013, -4.013, 4.257], [-8.027, -12.04, 4.257], [-8.027, -4.013, 4.257], [-4.013, -12.04, 4.257], [-4.013, -8.027, 4.257], [-8.027, -8.027, 4.257], [-4.005, -2.014, 5.708], [-8.033, -10.032, 5.705], [-8.036, -2.008, 5.705], [-4.005, -10.027, 5.708], [-4.022, -6.021, 5.638], [-8.034, -6.021, 5.65], [-2.027, -6.021, 7.034], [-6.021, -6.031, 7.045], [-6.022, -10.042, 7.142], [-6.023, -2.001, 7.138], [-2.006, -2.024, 7.176], [-10.031, -10.022, 7.172], [-6.044, -4.064, 8.507], [-6.043, -7.99, 8.526], [-2.051, -4.099, 8.545], [-10.075, -7.949, 8.54], [-1.994, 0.002, 8.606], [-10.015, -12.046, 8.603], [-8.052, -4.577, 9.923], [-8.054, -7.483, 9.941], [-4.079, -4.114, 9.981], [-4.067, -7.933, 9.991], [-8.012, -11.775, 10.058], [-8.012, -0.257, 10.047], [-5.244, -6.004, 11.796], [-5.285, -1.191, 12.09], [-5.312, -10.847, 12.128], [-10.612, -10.791, 11.877], [-9.289, -8.466, 12.103], [-1.274, -3.593, 12.106], [-6.554, -3.553, 11.956], [-2.563, -1.215, 11.908], [-7.907, -6.002, 12.03], [-6.538, -8.405, 12.044], [-2.531, -6.005, 12.03], [-7.91, -1.221, 12.284], [-7.935, -10.793, 12.303], [-3.892, -3.55, 12.318], [-3.881, -8.462, 12.331], [-7.688, -4.552, 14.466], [-7.698, 0.283, 14.532], [-8.985, -6.908, 14.531], [-4.977, -4.532, 14.53], [-4.969, 0.308, 14.591], [-7.705, -9.34, 14.626], [-3.696, -6.938, 14.562], [-3.695, -2.115, 14.628], [-9.01, -2.097, 14.614], [-4.991, -9.325, 14.643], [-10.349, -4.446, 14.991], [-10.351, -9.256, 15.006], [-2.324, 0.379, 15.068], [-6.342, -2.024, 14.976], [-6.343, -6.836, 15.053], [-6.426, -10.421, 16.907], [-10.433, -8.022, 16.845], [-6.43, -5.6, 16.85], [-10.449, -3.198, 16.882], [-6.423, -0.802, 16.851], [-9.096, -0.771, 17.292], [-9.122, -10.392, 17.269], [-5.091, -7.983, 17.307], [-9.119, -5.578, 17.22], [-5.113, -3.157, 17.23], [-3.752, -0.751, 17.169], [-11.777, -10.398, 17.079], [-7.762, -7.971, 17.123], [-3.766, -5.566, 17.094], [-7.767, -3.176, 17.021], [-9.034, 1.248, 19.512], [-9.066, -8.409, 19.521], [-5.042, -5.966, 19.562], [-9.025, -3.591, 19.457], [-5.021, -1.172, 19.627], [-3.675, 1.239, 19.602], [-11.735, -8.406, 19.681], [-7.693, -6.01, 19.592], [-3.694, -3.578, 19.552], [-7.673, -1.209, 19.67], [-2.333, -1.23, 19.86], [-6.397, 1.165, 20.069], [-6.4, -8.424, 20.085], [-10.373, -6.068, 19.91], [-6.403, -3.642, 20.209]]}, "structure_relaxed_in_r2scan": {"lattice_angstrom": [[-8.027, 0.0, 0.0], [-4.013, -12.04, 0.0], [-1.329, -4.602, 37.469]], "species": ["V", "V", "V", "V", "V", "Au", "Au", "Au", "Au", "Au", "Au", "Au", "Au", "Au", "Au", "Au", "Au", "Au", "Au", "V", "Au", "Au", "Au", "Au", "Au", "Ge", "Ge", "Ge", "Ge", "Ge", "Ge", "Ge", "Ge", "Ge", "Ge", "Ge", "Ge", "Ge", "Ge", "Ge", "Ge", "Ge", "Ge", "Ge", "Ge", "Ge", "Ge", "Ge", "Ge", "Ge", "Ge", "Ge", "Ge", "Ge", "Ge", "Ge", "Ge", "Ge", "Ge", "Ge", "Ge", "Ge", "Ge", "Ge", "Ge", "Ge", "Ge", "Ge", "Ge", "Ge", "Ge", "Ge", "Ge", "Ge", "Ge", "Ge", "Ge", "Ge", "Ge", "Ge", "Ge", "Ge", "Ge", "Ge", "Ge", "Ge", "Ge", "Ge", "Ge", "Ge", "Ge", "Ge", "Ge", "Ge", "Ge", "Ge", "Ge", "Ge", "Ge", "Ge", "Ge", "Ge", "Ge", "Ge", "Ge", "Ge", "Ge", "Ge", "Ge", "Ge", "Ge", "Ge", "Ge", "Ge", "Ge", "Ge", "Ge", "Ge", "Ge", "Ge", "Ge", "Au", "Au", "Au", "Au", "Au", "Au", "Au", "Au", "V", "Au", "Au", "V", "V", "V", "V", "Au", "Au", "Au", "Au", "Au", "Au", "Au", "Au", "Au", "Au", "V", "V", "V", "V", "V", "V", "V", "V", "V", "V", "Au", "Au", "Au", "Au", "Au", "Au", "Au", "Au", "Au", "Au", "Au", "Au", "Au", "Au", "Au", "Au", "Au", "Au", "Au", "Au", "V", "V", "V", "V", "V"], "cartesian_positions_angstrom": [[-4.847, -5.044, -15.797], [-0.89, -2.649, -15.79], [-5.031, -0.215, -15.659], [-8.934, -7.497, -15.666], [-4.901, -9.918, -15.906], [-3.526, -7.547, -15.549], [-7.567, -5.155, -15.493], [-2.323, -0.289, -15.548], [-7.629, -0.306, -15.565], [-6.244, -7.631, -15.441], [-7.725, -9.952, -15.158], [-3.615, -2.725, -15.378], [-2.221, -5.122, -15.096], [-6.322, -2.721, -15.176], [-10.447, -9.974, -14.672], [-5.712, -10.564, -13.318], [-5.905, -5.751, -13.325], [-1.874, -1.848, -13.301], [-10.015, -7.35, -13.139], [-4.556, -8.153, -13.239], [-8.252, -12.019, -12.97], [-3.774, -4.048, -12.874], [-8.009, -3.867, -12.985], [-7.362, -8.132, -12.792], [-11.282, -11.928, -12.798], [-4.005, -1.987, -11.43], [-4.064, -6.302, -11.502], [-8.105, -5.977, -11.526], [-7.97, -10.081, -11.35], [-4.007, -9.765, -11.414], [-8.021, -1.862, -11.423], [-6.007, -2.039, -9.987], [-10.033, -10.021, -9.986], [-6.08, -6.073, -9.987], [-2.054, -5.993, -10.012], [-2.007, -1.938, -9.95], [-5.969, -10.061, -9.892], [-6.023, -0.005, -8.566], [-6.024, -4.048, -8.562], [-2.021, -3.986, -8.568], [-10.044, -8.005, -8.553], [-6.049, -8.035, -8.505], [-1.978, 0.0, -8.464], [-8.034, -4.019, -7.135], [-4.02, -4.011, -7.124], [-8.037, -12.036, -7.11], [-7.994, -0.005, -7.081], [-4.02, -8.019, -7.111], [-8.052, -8.021, -7.095], [-8.03, -6.01, -5.685], [-8.021, -2.021, -5.683], [-4.012, -6.012, -5.688], [-4.019, -2.006, -5.688], [-8.036, -10.034, -5.681], [-4.008, -10.026, -5.681], [-6.02, -10.033, -4.257], [-6.02, -6.02, -4.257], [-10.033, -10.033, -4.257], [-2.007, -6.02, -4.257], [-2.007, -2.007, -4.257], [-6.02, -2.007, -4.257], [-6.02, -8.027, -2.838], [-6.02, -4.013, -2.838], [-10.033, -8.027, -2.838], [-2.007, -4.013, -2.838], [-2.007, 0.0, -2.838], [-6.02, 0.0, -2.838], [-4.013, -12.04, -1.419], [-4.013, -8.027, -1.419], [-8.027, -12.04, -1.419], [-8.027, -8.027, -1.419], [-8.027, -4.013, -1.419], [-4.013, -4.013, -1.419], [-4.013, -10.033, 0.0], [-4.013, -6.02, 0.0], [-8.027, -10.033, 0.0], [-8.027, -6.02, 0.0], [-8.027, -2.007, 0.0], [-4.013, -2.007, 0.0], [-6.02, -2.007, 1.419], [-10.033, -10.033, 1.419], [-2.007, -2.007, 1.419], [-6.02, -10.033, 1.419], [-6.02, -6.02, 1.419], [-2.007, -6.02, 1.419], [-6.02, 0.0, 2.838], [-10.033, -8.027, 2.838], [-2.007, 0.0, 2.838], [-6.02, -8.027, 2.838], [-6.02, -4.013, 2.838], [-2.007, -4.013, 2.838], [-4.013, -4.013, 4.257], [-8.027, -12.04, 4.257], [-8.027, -4.013, 4.257], [-4.013, -12.04, 4.257], [-4.013, -8.027, 4.257], [-8.027, -8.027, 4.257], [-4.004, -2.013, 5.7], [-8.015, -10.032, 5.696], [-8.02, -2.008, 5.702], [-4.012, -10.027, 5.704], [-4.003, -6.02, 5.643], [-8.024, -6.02, 5.654], [-2.007, -6.019, 7.055], [-6.005, -6.024, 7.041], [-6.019, -10.013, 7.153], [-6.01, -2.027, 7.14], [-1.999, -1.987, 7.147], [-10.02, -10.05, 7.13], [-5.997, -4.082, 8.535], [-5.98, -7.954, 8.55], [-2.005, -4.048, 8.526], [-10.004, -7.999, 8.512], [-2.015, 0.025, 8.609], [-10.03, -12.062, 8.588], [-8.03, -4.523, 9.936], [-8.016, -7.508, 9.945], [-3.985, -4.082, 10.018], [-3.945, -7.967, 10.003], [-8.046, -11.766, 10.071], [-8.033, -0.262, 10.041], [-5.476, -6.005, 12.269], [-5.399, -1.153, 12.113], [-5.417, -10.845, 12.216], [-10.743, -10.743, 11.836], [-9.418, -8.415, 12.187], [-1.42, -3.615, 12.183], [-6.685, -3.504, 11.987], [-2.682, -1.208, 11.945], [-8.079, -6.004, 11.962], [-6.669, -8.445, 12.037], [-2.774, -5.996, 11.743], [-8.046, -1.187, 12.304], [-8.074, -10.77, 12.31], [-4.05, -3.508, 12.361], [-4.039, -8.449, 12.362], [-7.637, -4.647, 14.444], [-7.645, 0.226, 14.544], [-8.955, -6.99, 14.586], [-4.923, -4.572, 14.678], [-4.924, 0.225, 14.631], [-7.653, -9.413, 14.647], [-3.642, -6.983, 14.551], [-3.629, -2.159, 14.665], [-8.952, -2.186, 14.644], [-4.954, -9.396, 14.712], [-10.284, -4.538, 14.935], [-10.312, -9.338, 14.911], [-2.271, 0.281, 14.991], [-6.292, -2.092, 14.933], [-6.296, -6.927, 14.988], [-6.415, -10.478, 16.937], [-10.438, -8.076, 16.827], [-6.413, -5.653, 16.907], [-10.443, -3.266, 16.864], [-6.404, -0.856, 16.872], [-9.073, -0.818, 17.232], [-9.108, -10.427, 17.209], [-5.09, -8.025, 17.277], [-9.096, -5.622, 17.177], [-5.115, -3.195, 17.219], [-3.724, -0.797, 17.178], [-11.752, -10.444, 17.054], [-7.746, -8.016, 17.086], [-3.737, -5.623, 17.106], [-7.75, -3.24, 16.967], [-9.024, 1.327, 19.45], [-9.075, -8.326, 19.459], [-5.041, -5.881, 19.53], [-8.997, -3.483, 19.398], [-5.001, -1.098, 19.624], [-3.667, 1.328, 19.537], [-11.725, -8.324, 19.646], [-7.693, -5.934, 19.552], [-3.657, -3.489, 19.479], [-7.648, -1.116, 19.622], [-2.311, -1.113, 19.729], [-6.376, 1.275, 19.932], [-6.386, -8.332, 19.926], [-10.369, -5.952, 19.752], [-6.38, -3.553, 20.175]]}}, {"contact_face": "(001)", "contact_strains_percent": [-0.9, -5.0], "area_angstrom2": 96.6, "formula": "Au59Ge102V25", "electron_barrier_eV": 0.68, "hole_barrier_eV": -0.02, "interface_energy_J_per_m2": 0.59, "rough_electron_barriers_at_the_semiconductors_upper_and_lower_faces_from_the_field_in_its_middle_eV": [0.79, 0.56], "k_mesh": [4, 2, 1], "largest_force_eV_per_angstrom": 0.3, "relaxation_settled": false, "thickest_mixed_layer_angstrom": 1.6, "contact_atoms": 84, "contact_atoms_over_3.6_angstrom_from_the_semiconductors": 55, "structure_from_the_learned_potential": {"lattice_angstrom": [[-8.027, 0.0, 0.0], [-4.013, -12.04, 0.0], [1.988, -0.765, 38.953]], "species": ["V", "V", "V", "V", "V", "Au", "Au", "Au", "Au", "Au", "Au", "Au", "Au", "Au", "Au", "Au", "Au", "Au", "Au", "Au", "Ge", "Ge", "Au", "Au", "Au", "Au", "Ge", "Ge", "Ge", "Ge", "Ge", "Ge", "Ge", "Ge", "Ge", "Ge", "Ge", "Ge", "Ge", "Ge", "Ge", "Ge", "Ge", "Ge", "Ge", "Ge", "Ge", "Ge", "Ge", "Ge", "Ge", "Ge", "Ge", "Ge", "Ge", "Ge", "Ge", "Ge", "Ge", "Ge", "Ge", "Ge", "Ge", "Ge", "Ge", "Ge", "Ge", "Ge", "Ge", "Ge", "Ge", "Ge", "Ge", "Ge", "Ge", "Ge", "Ge", "Ge", "Ge", "Ge", "Ge", "Ge", "Ge", "Ge", "Ge", "Ge", "Ge", "Ge", "Ge", "Ge", "Ge", "Ge", "Ge", "Ge", "Ge", "Ge", "Ge", "Ge", "Ge", "Ge", "Ge", "Ge", "Ge", "Ge", "Ge", "Ge", "Ge", "Ge", "Ge", "Ge", "Ge", "Ge", "Ge", "Ge", "Ge", "Ge", "Ge", "Ge", "Ge", "Ge", "Ge", "Ge", "Ge", "Ge", "Ge", "Ge", "Au", "Au", "Au", "Au", "Au", "Au", "Au", "V", "Au", "Au", "Au", "V", "V", "V", "V", "Au", "Au", "Au", "Au", "Au", "Au", "Au", "Au", "Au", "Au", "V", "V", "V", "V", "V", "V", "V", "V", "V", "V", "Au", "Au", "Au", "Au", "Au", "Au", "Au", "Au", "Au", "Au", "Au", "Au", "Au", "Au", "Au", "Au", "Au", "Au", "Au", "Au", "V", "V", "V", "V", "V"], "cartesian_positions_angstrom": [[-8.886, -5.208, -17.162], [-4.847, -2.844, -17.054], [-0.578, -0.512, -17.455], [-8.734, -10.019, -17.047], [-4.747, -7.667, -17.293], [-2.084, -2.742, -16.896], [-6.203, -5.196, -16.818], [-6.028, -9.977, -16.728], [-11.382, -10.046, -16.964], [-7.45, -7.639, -16.732], [-6.061, -0.356, -16.165], [-10.172, -7.545, -16.292], [-3.472, -5.144, -16.592], [-3.322, -0.306, -16.611], [-7.453, -2.789, -16.244], [-8.126, -5.938, -14.667], [-4.053, -2.077, -14.612], [-9.812, -9.922, -14.614], [-4.545, -7.03, -14.668], [-0.644, -0.727, -14.744], [-6.507, -8.564, -14.384], [-6.57, -11.249, -14.307], [-1.945, -3.922, -14.272], [-5.889, -4.163, -14.206], [-8.636, -8.085, -12.915], [-8.7, -11.912, -12.969], [-3.249, -8.04, -12.786], [-7.305, -0.0, -12.797], [-7.958, -4.075, -12.734], [-3.915, -3.957, -12.679], [-4.021, -10.034, -11.485], [-8.206, -10.017, -11.38], [-8.043, -6.158, -11.405], [-4.053, -1.816, -11.44], [-7.942, -1.963, -11.398], [-3.89, -6.075, -11.366], [-6.068, -10.026, -10.079], [-5.979, -6.086, -10.028], [-1.99, -1.923, -10.044], [-10.148, -10.028, -9.889], [-1.949, -5.975, -9.883], [-5.988, -2.042, -9.917], [-6.011, -11.995, -8.575], [-6.012, -8.06, -8.569], [-5.991, -4.076, -8.553], [-1.985, -3.925, -8.55], [-6.037, -0.018, -8.505], [-10.043, -8.006, -8.492], [-8.018, -12.03, -7.122], [-8.014, -8.032, -7.111], [-3.993, -4.01, -7.113], [-8.006, -4.001, -7.119], [-4.028, -12.034, -7.103], [-4.027, -8.029, -7.098], [-8.024, -6.016, -5.69], [-8.025, -2.002, -5.681], [-4.013, -6.016, -5.681], [-4.012, -1.998, -5.687], [-8.023, -10.034, -5.681], [-4.015, -10.032, -5.675], [-6.02, -10.033, -4.257], [-6.02, -6.02, -4.257], [-10.033, -10.033, -4.257], [-2.007, -6.02, -4.257], [-2.007, -2.007, -4.257], [-6.02, -2.007, -4.257], [-6.02, -8.027, -2.838], [-6.02, -4.013, -2.838], [-10.033, -8.027, -2.838], [-2.007, -4.013, -2.838], [-2.007, 0.0, -2.838], [-6.02, 0.0, -2.838], [-4.013, -12.04, -1.419], [-4.013, -8.027, -1.419], [-8.027, -12.04, -1.419], [-8.027, -8.027, -1.419], [-8.027, -4.013, -1.419], [-4.013, -4.013, -1.419], [-4.013, -10.033, 0.0], [-4.013, -6.02, 0.0], [-8.027, -10.033, 0.0], [-8.027, -6.02, 0.0], [-8.027, -2.007, 0.0], [-4.013, -2.007, 0.0], [-6.02, -2.007, 1.419], [-10.033, -10.033, 1.419], [-2.007, -2.007, 1.419], [-6.02, -10.033, 1.419], [-6.02, -6.02, 1.419], [-2.007, -6.02, 1.419], [-6.02, 0.0, 2.838], [-10.033, -8.027, 2.838], [-2.007, 0.0, 2.838], [-6.02, -8.027, 2.838], [-6.02, -4.013, 2.838], [-2.007, -4.013, 2.838], [-4.013, -4.013, 4.257], [-8.027, -12.04, 4.257], [-8.027, -4.013, 4.257], [-4.013, -12.04, 4.257], [-4.013, -8.027, 4.257], [-8.027, -8.027, 4.257], [-4.028, -2.008, 5.656], [-8.034, -10.035, 5.706], [-8.015, -2.007, 5.632], [-4.02, -10.039, 5.708], [-4.019, -6.019, 5.71], [-8.029, -6.016, 5.706], [-1.991, -2.009, 7.006], [-6.043, -2.015, 7.072], [-6.028, -6.065, 7.162], [-10.041, -9.994, 7.158], [-2.01, -5.981, 7.152], [-6.032, -10.08, 7.154], [-6.042, -0.02, 8.524], [-6.036, -4.006, 8.538], [-1.981, -3.913, 8.526], [-2.006, -0.11, 8.53], [-6.046, -8.092, 8.607], [-10.052, -7.97, 8.606], [-4.024, -3.453, 9.898], [-4.05, -0.598, 9.906], [-8.016, -0.059, 9.982], [-8.006, -3.949, 10.006], [-4.048, -7.727, 10.034], [-8.06, -8.326, 10.053], [-6.974, -2.006, 11.62], [-10.934, -9.294, 11.831], [-6.901, -6.768, 11.85], [-2.874, -4.483, 11.965], [-6.875, -11.596, 11.946], [-9.623, -6.844, 12.219], [-9.629, -11.634, 12.19], [-4.254, -2.028, 12.026], [-5.619, -9.177, 12.276], [-5.625, -4.36, 12.256], [-1.617, -1.982, 12.313], [-4.268, -6.825, 12.305], [-8.295, -9.28, 12.297], [-4.281, -11.609, 12.336], [-8.302, -4.494, 12.347], [-3.103, -3.123, 14.559], [-7.169, -0.749, 14.473], [-3.126, -7.95, 14.54], [-4.426, -0.772, 14.541], [-7.11, -5.576, 14.59], [-7.105, -10.367, 14.582], [-8.43, -7.992, 14.647], [-8.418, -3.175, 14.661], [-4.404, -5.564, 14.691], [-4.409, -10.381, 14.723], [-5.7, -3.174, 14.958], [-1.733, -0.786, 15.126], [-5.72, -7.983, 15.091], [-9.73, -10.414, 14.995], [-9.723, -5.584, 15.07], [-0.593, -1.346, 16.927], [-4.582, -3.731, 16.833], [-4.582, -8.558, 16.931], [-8.591, -6.155, 16.881], [-8.598, -10.976, 16.784], [-3.242, -1.357, 17.444], [-7.197, -3.764, 17.206], [-7.217, -8.58, 17.329], [-3.192, -6.154, 17.288], [-3.204, -10.979, 17.252], [-5.933, -11.021, 17.218], [-5.916, -1.384, 17.006], [-5.91, -6.197, 17.226], [-1.904, -3.767, 17.219], [-9.921, -8.604, 17.131], [-0.254, -0.041, 19.591], [-4.297, -2.358, 20.002], [-4.274, -7.256, 19.58], [-8.251, -4.853, 19.525], [-8.221, -9.608, 19.709], [-1.581, -2.398, 19.694], [-5.496, -4.756, 19.614], [-5.519, -9.651, 19.627], [-1.514, -7.198, 19.56], [-5.467, 0.042, 19.325], [-2.925, 0.05, 20.276], [-6.916, -2.357, 19.768], [-6.919, -7.169, 20.116], [-2.862, -4.75, 20.1], [-2.85, -9.594, 19.91]]}, "structure_relaxed_in_r2scan": {"lattice_angstrom": [[-8.027, 0.0, 0.0], [-4.013, -12.04, 0.0], [2.688, -0.919, 38.836]], "species": ["V", "V", "V", "V", "V", "Au", "Au", "Au", "Au", "Au", "Au", "Au", "Au", "Au", "Au", "Au", "Au", "Au", "Au", "Au", "Ge", "Ge", "Au", "Au", "Au", "Au", "Ge", "Ge", "Ge", "Ge", "Ge", "Ge", "Ge", "Ge", "Ge", "Ge", "Ge", "Ge", "Ge", "Ge", "Ge", "Ge", "Ge", "Ge", "Ge", "Ge", "Ge", "Ge", "Ge", "Ge", "Ge", "Ge", "Ge", "Ge", "Ge", "Ge", "Ge", "Ge", "Ge", "Ge", "Ge", "Ge", "Ge", "Ge", "Ge", "Ge", "Ge", "Ge", "Ge", "Ge", "Ge", "Ge", "Ge", "Ge", "Ge", "Ge", "Ge", "Ge", "Ge", "Ge", "Ge", "Ge", "Ge", "Ge", "Ge", "Ge", "Ge", "Ge", "Ge", "Ge", "Ge", "Ge", "Ge", "Ge", "Ge", "Ge", "Ge", "Ge", "Ge", "Ge", "Ge", "Ge", "Ge", "Ge", "Ge", "Ge", "Ge", "Ge", "Ge", "Ge", "Ge", "Ge", "Ge", "Ge", "Ge", "Ge", "Ge", "Ge", "Ge", "Ge", "Ge", "Ge", "Ge", "Ge", "Ge", "Ge", "Au", "Au", "Au", "Au", "Au", "Au", "Au", "V", "Au", "Au", "Au", "V", "V", "V", "V", "Au", "Au", "Au", "Au", "Au", "Au", "Au", "Au", "Au", "Au", "V", "V", "V", "V", "V", "V", "V", "V", "V", "V", "Au", "Au", "Au", "Au", "Au", "Au", "Au", "Au", "Au", "Au", "Au", "Au", "Au", "Au", "Au", "Au", "Au", "Au", "Au", "Au", "V", "V", "V", "V", "V"], "cartesian_positions_angstrom": [[-8.482, -5.221, -17.077], [-4.434, -2.882, -17.214], [-0.39, -0.416, -17.252], [-8.5, -10.094, -17.126], [-4.408, -7.694, -17.206], [-1.7, -2.785, -16.64], [-5.748, -5.218, -16.52], [-5.768, -10.011, -16.361], [-11.137, -10.046, -16.864], [-7.121, -7.645, -16.89], [-5.778, -0.368, -16.141], [-9.794, -7.624, -16.21], [-3.079, -5.232, -16.786], [-3.119, -0.417, -16.947], [-7.026, -2.803, -16.718], [-7.764, -6.062, -14.596], [-3.731, -2.016, -14.662], [-9.643, -9.982, -14.536], [-4.258, -6.827, -14.616], [-0.258, -1.224, -14.648], [-6.316, -8.33, -14.43], [-6.361, -11.768, -14.493], [-2.027, -4.385, -14.31], [-6.046, -3.59, -14.173], [-8.504, -8.105, -12.863], [-8.559, -11.987, -12.953], [-3.136, -8.018, -12.759], [-7.187, -0.013, -12.772], [-8.101, -4.089, -12.773], [-4.012, -3.92, -12.758], [-3.952, -10.035, -11.521], [-8.115, -10.072, -11.378], [-8.017, -6.134, -11.371], [-4.016, -1.871, -11.364], [-7.954, -1.983, -11.393], [-3.906, -6.035, -11.39], [-5.998, -10.05, -10.08], [-5.968, -6.08, -10.003], [-1.973, -1.929, -9.987], [-10.077, -10.044, -9.911], [-1.96, -5.97, -9.895], [-5.993, -2.061, -9.903], [-5.981, -11.994, -8.546], [-5.991, -8.075, -8.575], [-5.983, -4.08, -8.53], [-1.97, -3.946, -8.531], [-6.04, -0.023, -8.51], [-10.04, -8.018, -8.514], [-8.013, -12.032, -7.132], [-8.007, -8.039, -7.13], [-3.985, -4.011, -7.104], [-8.0, -4.012, -7.104], [-4.014, -12.04, -7.079], [-4.017, -8.03, -7.1], [-8.022, -6.031, -5.693], [-8.021, -2.011, -5.674], [-4.009, -6.018, -5.683], [-4.008, -1.996, -5.69], [-8.022, -10.036, -5.689], [-4.01, -10.03, -5.674], [-6.02, -10.033, -4.257], [-6.02, -6.02, -4.257], [-10.033, -10.033, -4.257], [-2.007, -6.02, -4.257], [-2.007, -2.007, -4.257], [-6.02, -2.007, -4.257], [-6.02, -8.027, -2.838], [-6.02, -4.013, -2.838], [-10.033, -8.027, -2.838], [-2.007, -4.013, -2.838], [-2.007, 0.0, -2.838], [-6.02, 0.0, -2.838], [-4.013, -12.04, -1.419], [-4.013, -8.027, -1.419], [-8.027, -12.04, -1.419], [-8.027, -8.027, -1.419], [-8.027, -4.013, -1.419], [-4.013, -4.013, -1.419], [-4.013, -10.033, 0.0], [-4.013, -6.02, 0.0], [-8.027, -10.033, 0.0], [-8.027, -6.02, 0.0], [-8.027, -2.007, 0.0], [-4.013, -2.007, 0.0], [-6.02, -2.007, 1.419], [-10.033, -10.033, 1.419], [-2.007, -2.007, 1.419], [-6.02, -10.033, 1.419], [-6.02, -6.02, 1.419], [-2.007, -6.02, 1.419], [-6.02, 0.0, 2.838], [-10.033, -8.027, 2.838], [-2.007, 0.0, 2.838], [-6.02, -8.027, 2.838], [-6.02, -4.013, 2.838], [-2.007, -4.013, 2.838], [-4.013, -4.013, 4.257], [-8.027, -12.04, 4.257], [-8.027, -4.013, 4.257], [-4.013, -12.04, 4.257], [-4.013, -8.027, 4.257], [-8.027, -8.027, 4.257], [-4.003, -2.007, 5.65], [-8.012, -10.034, 5.698], [-8.005, -2.006, 5.641], [-4.002, -10.039, 5.7], [-4.001, -6.018, 5.698], [-8.014, -6.013, 5.703], [-1.981, -2.013, 7.032], [-6.006, -2.007, 7.055], [-6.0, -6.044, 7.144], [-10.014, -10.009, 7.136], [-1.993, -5.996, 7.142], [-6.005, -10.057, 7.146], [-5.973, -0.028, 8.512], [-5.993, -3.982, 8.519], [-1.968, -3.942, 8.54], [-1.954, -0.078, 8.532], [-6.008, -8.057, 8.602], [-10.017, -7.998, 8.597], [-4.006, -3.484, 9.942], [-3.981, -0.522, 9.938], [-7.949, -0.074, 9.993], [-7.963, -3.938, 10.006], [-4.012, -7.76, 10.06], [-8.02, -8.292, 10.058], [-6.717, -1.994, 11.664], [-10.682, -9.284, 11.81], [-6.651, -6.764, 11.842], [-2.623, -4.479, 11.939], [-6.62, -11.574, 11.955], [-9.36, -6.828, 12.129], [-9.366, -11.61, 12.186], [-4.009, -1.99, 11.986], [-5.355, -9.168, 12.222], [-5.378, -4.37, 12.194], [-1.372, -1.973, 12.217], [-4.005, -6.774, 12.313], [-8.035, -9.247, 12.321], [-4.014, -11.56, 12.34], [-8.032, -4.467, 12.363], [-2.866, -3.119, 14.44], [-6.872, -0.748, 14.407], [-2.854, -7.963, 14.451], [-4.135, -0.716, 14.566], [-6.844, -5.539, 14.54], [-6.84, -10.333, 14.544], [-8.166, -7.935, 14.642], [-8.176, -3.129, 14.657], [-4.143, -5.543, 14.708], [-4.142, -10.361, 14.737], [-5.452, -3.152, 14.9], [-1.436, -0.763, 15.011], [-5.454, -7.964, 14.973], [-9.485, -10.39, 14.926], [-9.468, -5.583, 14.982], [-0.265, -1.219, 16.843], [-4.266, -3.626, 16.782], [-4.268, -8.444, 16.848], [-8.287, -6.04, 16.859], [-8.281, -10.868, 16.786], [-2.909, -1.25, 17.284], [-6.884, -3.657, 17.21], [-6.907, -8.487, 17.255], [-2.889, -6.063, 17.261], [-2.87, -10.884, 17.261], [-5.609, -10.935, 17.11], [-5.605, -1.286, 16.961], [-5.613, -6.125, 17.118], [-1.6, -3.692, 17.05], [-9.619, -8.51, 17.041], [0.242, 0.082, 19.646], [-3.747, -2.311, 19.747], [-3.82, -7.136, 19.624], [-7.811, -4.779, 19.561], [-7.785, -9.548, 19.665], [-1.064, -2.339, 19.328], [-5.096, -4.67, 19.39], [-5.092, -9.55, 19.382], [-1.089, -7.149, 19.388], [-5.059, 0.094, 19.283], [-2.407, 0.131, 20.101], [-6.399, -2.253, 19.898], [-6.431, -7.094, 20.129], [-2.438, -4.707, 19.983], [-2.413, -9.526, 19.967]]}}], "notes_on_the_results": {"notes": ["the relaxation of cell 4 stopped before it had settled, so those values aren't a fully relaxed interface's", "at hole barriers under 0.02 eV the Fermi level is inside r²SCAN's own valence band, whose holes may hold the barrier up", "in 1 of its 4 cells the two crystals have mixed, so the interface isn't abrupt: the barrier there is that of the mixed layer found, and not of the contact's own crystal and face, and the interface energy includes the heat of that reaction, as far as this thin cell and short search let it go"]}, "run_times": ["structure search with the learned potential PET-MAD, 4 runs (153 to 186 atoms): 833 to 1,230 s each on 16 vCPUs (AMD EPYC).", "r²SCAN relaxation in our DFT code, 2 runs (153 atoms): 726 to 904 s each on 16 vCPUs (AMD EPYC, Intel Xeon).", "r²SCAN single point in our DFT code (153 atoms): 907 s on 60 vCPUs (Intel Xeon).", "r²SCAN single point in our DFT code, 3 runs (153 to 186 atoms): 211 to 270 s each on 60 vCPUs (AMD EPYC, Intel Xeon).", "r²SCAN relaxation in our DFT code, 2 runs (181 to 186 atoms): 188 to 1,052 s each on 60 vCPUs (AMD EPYC)."]}